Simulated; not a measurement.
{"formula": "Ca4Mg4Fe3H22", "space_group": "P-43m", "property": "electronic permittivity and Born charges", "method": {"name": "HSE06 perturbation theory, with the ions held, on the structure from r²SCAN", "program": "dft", "known_error": "In our tests of HSE06 on 19 crystals without moments, the electronic permittivity was typically 2% from the measured one, and at worst 35% too low."}, "notes": ["The indices and the reflectance, at normal incidence, hold well below the gap and above the vibrations, and the polarisability is by Clausius and Mossotti's relation.", "Tensors have x along a and y in the plane of a and b, and a Born tensor is that of the atom at its site's listed position, with a row for each direction of the field. An element's sites are numbered in the structure's order.", "The structure's stability wasn't tested in HSE06.", "The remaining notes are on the crystal's structure and ground state.", "The gap in r²SCAN is typically 20 to 30% too narrow, by our tests."], "values": {"electronic_permittivity": 4.09, "refractive_index": 2.02, "principal_refractive_indices": [2.022, 2.022, 2.022], "birefringence": 0.0, "reflectance_below_the_gap": 0.114, "electronic_polarisability_Å3_per_formula_unit": 35.4, "electronic_permittivity_tensor": [[4.09, 0, 0], [0, 4.09, 0], [0, 0, 4.09]], "born_charges_e": [{"site": "Ca", "mean": 2.18, "tensor": [[2.18, -0.01, -0.01], [-0.01, 2.18, -0.01], [-0.01, -0.01, 2.18]]}, {"site": "Mg", "mean": 1.96, "tensor": [[1.96, -0.25, -0.25], [-0.25, 1.96, -0.25], [-0.25, -0.25, 1.96]]}, {"site": "Fe", "mean": -2.06, "tensor": [[-2.18, 0, 0], [0, -1.99, 0], [0, 0, -1.99]]}, {"site": "H1", "mean": -0.92, "tensor": [[-0.92, 0.01, 0.01], [0.01, -0.92, 0.01], [0.01, 0.01, -0.92]]}, {"site": "H2", "mean": -0.35, "tensor": [[-0.82, 0, 0], [0, -0.12, 0], [0, 0, -0.12]]}, {"site": "H3", "mean": -0.39, "tensor": [[-0.82, 0, 0], [0, -0.18, 0.04], [0, 0.06, -0.16]]}]}, "structure": {"cell": {"a": 6.635}, "sites": [["Ca", "4e", 0.2075, 0.2075, 0.2075], ["Mg", "4e", 0.711, 0.711, 0.711], ["Fe", "3c", 0, 0.5, 0.5], ["H", "4e", 0.8712, 0.8712, 0.8712], ["H", "6g", 0.2363, 0.5, 0.5], ["H", "12h", 0.263, 0.5, 0]], "relaxed_in": "r²SCAN", "starting_structure": "a calculated one from the Materials Project"}, "ground_state": {"method": "r²SCAN", "program": "dft", "energy_above_hull_meV_per_atom": 0, "magnetic_order": "none"}, "run_times": {"this_property": ["HSE06 single point (33 atoms, 3×3×3 k-mesh): 29 s on 16 vCPUs (AMD EPYC).", "HSE06 DFPT permittivity and Born charges with their ground state (33 atoms, 3×3×3 k-mesh, further k-points of its own for the field's response): 40 s on 32 vCPUs (AMD EPYC).", "Together these used 29 vCPU-minutes."]}}